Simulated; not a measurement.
{"formula": "KFePdF6", "space_group": "P312", "property": "refractive index and optical absorption", "method": {"name": "r²SCAN+U by independent particles, moved to HSE06's gap, without excitons, local fields, phonons or spin–orbit coupling", "program": "dft", "known_error": "We have no test on magnets, and in our tests on 54 other crystals with direct gaps over 1.2 eV, it missed the refractive index measured below the gap by 3% on average."}, "notes": ["In a magnet one shift for all transitions is crude, and those within an ion's own shell, which colour many such crystals, are missing.", "The onsets share the error of HSE06's gap. In our tests on 44 magnetic insulators of 3d metals, HSE06 missed the measured gap, mostly an edge of absorption, by 0.7 eV on average, and was usually too wide.", "Coordinates of k are in the reciprocal axes of the conventional cell.", "The remaining notes are on the crystal's structure and ground state.", "r²SCAN+U can choose the wrong magnetic order, or give one to a crystal that really has none."], "caution": "The crystal's structure or ground state is in some doubt; see the notes after the results.", "structure": {"cell": {"a": 5.547, "c": 5.535}, "sites": [["K", "1a", 0, 0, 0], ["Fe", "1d", "1/3", "2/3", 0.5], ["Pd", "1f", "2/3", "1/3", 0.5], ["F", "6l", 0.0311, 0.3856, 0.3046]], "relaxed_in": "r²SCAN+U (U = 2.5 eV on Fe)", "starting_structure": "a calculated one from the Alexandria database"}, "values": {"refractive_index_at_long_wavelengths": 1.51, "electronic_permittivity": 2.29, "refractive_index_at_589_nm": 1.53, "refractive_index_at_589_nm_by_polarisation": {"across c": 1.56, "along c": 1.48}, "birefringence_at_long_wavelengths": 0.063, "birefringence_at_589_nm": 0.073, "abbe_number": 33, "onset_of_direct_absorption_at_1_per_μm_eV": 4.15, "onset_above_band_gap_eV": 0.01, "onset_of_direct_absorption_at_10_per_μm_eV": 4.23, "direct_absorption_at_589_nm_per_μm": 0, "efficiency_of_an_ideal_solar_cell_0.5_μm_thick_by_direct_absorption_percent": 0.0}, "ground_state": {"method": "r²SCAN+U", "program": "dft", "energy_above_hull_meV_per_atom": 35, "magnetic_order": "ferrimagnetic", "kind_of_order_is_decided_in_this_method": false}, "notes_on_the_results": {"notes": ["Every transition is moved up by 1.51 eV, which makes the least direct gap 4.15 eV, as in HSE06. That is also its band gap, to within 0.02 eV.", "The transition across r²SCAN+U's least direct gap, at a point near k = (0, 0, 0.25), is weak: its Kane energy 2|p|²/m is 0.08 eV, as a mean over polarisations (0.12 across c and 0.00 along c). That is summed over the 2 transitions within about 0.03 eV of the lowest. No transition at that point up to 3.0 eV higher has a mean Kane energy of 1 eV. But absorption is strong just above that gap, so the transition across the least direct gap doesn't describe the edge.", "The polarisations' onsets lie close together: their spread, from where one reaches 1 per μm to where all do, is 0.07 eV.", "Up to 11 eV, the mean ε₂, smoothed by 0.1 eV, has 5 peaks, of which the lowest in energy and the most prominent are 0.76 at 4.3 eV, 0.68 at 5.4 eV, 3.2 at 7.1 eV and 1.5 at 8.1 eV.", "The remaining notes are on the crystal's structure and ground state.", "The magnetic order is undecided, since the lowest states are too close to rank with confidence.", "The crystal has moments on Pd, which has no U, and in our tests on such compounds the gap in r²SCAN+U was typically a third of HSE06's."]}, "run_times": {"this_property": ["HSE06 single point with band energies (9 atoms, 4×4×4 k-mesh, bands at 3 k-points, spin-polarised): 58 s on 16 vCPUs (Intel Xeon).", "r²SCAN+U single point with independent-particle optics (9 atoms, 392 k-points, 85 bands, k·p interpolation between the k-points, spin-polarised): 2.6 min on 4 vCPUs (Intel Xeon).", "r²SCAN+U single point with independent-particle optics (9 atoms, 392 k-points, 1 k-point for the optics, 26 empty bands, spin-polarised): 66 s on 4 vCPUs (Intel Xeon).", "Together these used 30 vCPU-minutes."]}}